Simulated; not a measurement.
{"material": "amorphous Sb₃₂As₂₅Te₄₃", "family": "selector and phase-change alloys", "design": {"base": "Te", "second": "Sb", "second_percent": 32, "third": "As", "third_percent": 25, "fourth": null, "fourth_percent": 0}, "nominal_atomic_percent": {"As": 25.0, "Sb": 32.0, "Te": 43.0}, "method": "One cell of this glass, which learned potentials quenched from the melt and DFT then relaxed. One cell's values scatter about the glass's. The melts were cooled under a load, which was chosen to bring six trial glasses near their measured densities. So fast a quench leaves more disorder than a real glass has, and the composition may really crystallise or unmix. VASP then calculated the cells in r²SCAN+rVV10 at one k-point, without spin. A cell counts as relaxed if no force is over 0.15 eV/Å. A learned potential proposes how the ions follow a strain or a field, and directions in which it slides are pinned. That can leave one cell's modulus a fifth too high. The moduli are Voigt's averages, an upper bound. Neighbours are counted within 0.4 Å of the sum of their covalent radii but not across four-membered rings, and their means are over the atoms. The mean bond length averages each kind of bond's median. The formation energy is from the elements' crystals and molecules, whose runs had their own cutoff and k-meshes, with no correction. The electrons' responses are plain r²SCAN's. The spectrum is of independent electrons on a finer mesh, with the empty bands raised by HSE06's shift. Tauc's line is fitted where α is 100,000 to 400,000 per cm. The index is at 1550 nm, from that spectrum alone. The index leaves out the defects' absorption, below the Tauc gap or under 0.25 eV in r²SCAN. A nearly gapless cell's index can be a fifth from the others'.", "check_against_measurements": {"summary": "Against measurements on chalcogenide films and glasses, this method's mean error, and its root-mean-square error in a change, were: density 3% low and 4% (32 cases, and 1 with no value); Young's modulus 14% low and 20% (32 cases); index 7% high and 11% (18 cases); dielectric constant κ 4% high and 24% (8 cases, and 2 with no value); Tauc gap 22% low and 29% (27 cases). Over amorphous materials of all sorts, they were 1% high and 2% for 50 bond lengths, and 1% high and 13% for 53 coordination numbers. Between like materials the Tauc gap did no better than predicting no change. There were too few cases to judge dielectric constant κ. No formation energy or thermal conductivity was compared.", "properties": {"density": {"bar": "met", "least_change_taken_as_resolved": "10%"}, "Young's modulus": {"bar": "missed, with an error in a change of 20%, against a bar of 13% and 44% for predicting no change", "least_change_taken_as_resolved": "22%"}, "refractive index": {"bar": "missed, with an error in a change of 11%, against a bar of 3.5% and 22% for predicting no change", "least_change_taken_as_resolved": "13%"}, "mean bond length": {"bar": "missed, with an error in a change of 2.7% among films, against a bar of 2% and 22% for predicting no change", "least_change_taken_as_resolved": "4%"}, "mean coordination number": {"bar": "missed, with an error in a change of 13% (15% among films), against a bar of 10% and 69% for predicting no change", "least_change_taken_as_resolved": "17%"}}, "failed": {"Tauc gap, between like materials": "an error in a change of 29%, against a bar of 9% and 24% for predicting no change"}}, "atoms_in_the_cell": {"As": 25, "Sb": 31, "Te": 42}, "density_g_per_cm3": 5.771, "youngs_modulus_gpa": 21.604, "mean_coordination": 2.694, "mean_bond_length_angstrom": 2.783, "formation_energy_ev_per_atom": 0.043, "refractive_index": 5.176, "tauc_gap_ev": 0.559, "bulk_modulus_gpa": 17.91, "shear_modulus_gpa": 8.316, "hse06_gap_between_levels_at_gamma_ev": 0.506, "failures": ["It gave no response to a field. Its ε∞ was very uneven or far too large, as a level in the gap can make it, and is left out."], "structure_from_the_learned_potential": {"cubic_cell_side_angstrom": 14.516, "positions_angstrom": {"As": [[9.513, 1.784, 1.802], [4.043, 7.603, 2.483], [3.88, 13.853, 9.351], [12.238, 12.301, 4.777], [6.442, 2.312, 8.738], [3.939, 3.766, 2.014], [5.878, 11.304, 10.542], [14.289, 10.067, 2.266], [6.903, 6.234, 9.994], [1.608, 12.923, 9.365], [14.488, 12.594, 0.003], [11.724, 14.075, 8.085], [5.291, 12.112, 8.266], [13.582, 13.395, 6.575], [0.784, 11.782, 3.733], [4.236, 12.929, 11.591], [10.158, 13.514, 5.321], [7.434, 3.794, 7.023], [12.99, 1.013, 9.636], [13.006, 13.85, 11.436], [2.38, 6.589, 10.234], [10.084, 7.309, 7.993], [3.53, 9.716, 8.144], [4.571, 9.208, 10.325], [2.425, 5.679, 2.277]], "Sb": [[14.016, 3.566, 11.693], [9.055, 11.525, 6.964], [3.245, 5.145, 12.823], [9.865, 9.145, 0.192], [3.411, 11.378, 3.412], [1.513, 4.73, 5.064], [3.062, 4.338, 8.91], [6.886, 1.75, 1.516], [2.595, 11.945, 14.11], [6.319, 4.794, 1.223], [0.688, 13.959, 2.18], [8.551, 13.17, 10.83], [9.871, 8.98, 3.901], [5.414, 3.501, 5.21], [11.438, 5.185, 5.211], [8.734, 12.813, 3.159], [1.709, 7.747, 7.9], [13.808, 1.634, 5.274], [11.126, 0.88, 12.625], [1.095, 6.245, 14.462], [10.195, 3.666, 14.438], [5.634, 8.719, 6.719], [1.287, 11.702, 6.992], [5.543, 4.033, 10.578], [0.863, 0.882, 8.486], [9.206, 5.062, 9.21], [11.198, 8.662, 10.912], [0.125, 10.893, 11.213], [8.924, 1.868, 5.834], [6.491, 13.467, 0.26], [7.922, 6.38, 12.516]], "Te": [[13.617, 4.083, 3.641], [6.139, 6.399, 3.582], [14.021, 9.49, 8.856], [9.278, 6.095, 1.109], [6.291, 0.803, 4.092], [12.609, 6.465, 7.501], [2.144, 1.997, 4.462], [4.285, 1.832, 7.238], [3.045, 8.776, 4.691], [1.96, 9.496, 0.962], [9.196, 3.669, 3.623], [1.971, 2.245, 10.869], [8.74, 9.552, 12.078], [9.739, 13.209, 13.632], [11.495, 9.888, 6.032], [6.067, 0.177, 12.228], [11.01, 11.931, 9.549], [10.806, 5.858, 11.586], [11.324, 2.851, 7.054], [3.612, 2.713, 14.196], [5.163, 6.932, 13.859], [10.88, 11.268, 2.024], [2.486, 9.482, 12.002], [7.551, 9.347, 8.753], [5.779, 10.656, 13.825], [14.275, 3.758, 14.484], [0.396, 0.21, 13.051], [8.72, 6.864, 5.803], [4.298, 6.004, 6.863], [14.335, 8.141, 4.056], [0.328, 4.073, 7.649], [7.269, 10.901, 4.733], [3.833, 13.973, 1.353], [7.365, 13.733, 7.999], [12.62, 0.299, 3.002], [12.851, 9.389, 13.068], [3.386, 13.174, 5.641], [7.214, 9.37, 1.291], [14.459, 6.304, 11.101], [11.936, 7.233, 2.778], [9.554, 1.243, 10.285], [7.744, 3.471, 12.933]]}}, "structure_relaxed_by_dft": {"cubic_cell_side_angstrom": 14.686, "positions_angstrom": {"As": [[9.608, 1.99, 1.737], [4.067, 7.849, 2.459], [3.986, 13.94, 9.618], [12.313, 12.375, 4.94], [6.693, 2.265, 8.746], [4.119, 4.069, 1.982], [6.014, 11.293, 10.59], [14.536, 10.26, 2.243], [7.025, 6.044, 9.984], [1.713, 12.99, 9.564], [14.109, 13.161, 0.46], [11.823, 14.259, 8.389], [5.328, 12.23, 8.382], [13.65, 13.558, 6.811], [0.752, 11.987, 3.827], [4.449, 12.809, 11.816], [10.23, 13.519, 5.631], [7.583, 3.889, 7.09], [13.143, 0.975, 9.966], [13.046, 14.035, 11.814], [2.489, 6.594, 10.303], [10.157, 7.131, 8.03], [3.577, 9.784, 8.2], [4.696, 9.215, 10.344], [2.479, 5.902, 2.228]], "Sb": [[14.1, 3.798, 11.905], [9.21, 11.406, 7.12], [3.422, 5.145, 12.913], [9.871, 9.389, 0.078], [3.394, 11.751, 3.287], [1.434, 4.929, 5.082], [3.144, 4.308, 8.988], [6.977, 1.759, 1.301], [1.875, 12.535, 14.191], [6.486, 5.111, 1.258], [0.468, 14.377, 2.573], [8.68, 13.213, 10.811], [10.086, 9.019, 3.995], [5.198, 3.126, 4.951], [11.679, 5.286, 5.066], [8.869, 12.846, 3.408], [1.841, 7.761, 7.934], [13.752, 1.454, 5.564], [11.12, 0.975, 12.806], [1.351, 6.485, 14.492], [10.352, 3.964, 14.637], [5.569, 8.686, 6.725], [1.297, 11.951, 7.092], [5.661, 3.862, 10.629], [0.862, 0.732, 8.857], [9.247, 4.781, 9.082], [11.365, 8.726, 11.079], [0.227, 10.88, 11.33], [9.048, 1.984, 5.813], [6.983, 13.723, 0.115], [8.167, 6.339, 12.434]], "Te": [[13.884, 3.911, 3.639], [6.094, 6.624, 3.616], [14.268, 9.475, 8.963], [9.389, 6.511, 1.003], [6.318, 0.66, 3.851], [12.734, 6.457, 7.522], [2.466, 2.313, 4.637], [4.502, 1.729, 7.364], [3.063, 9.035, 4.629], [2.128, 9.986, 0.946], [9.181, 3.788, 3.599], [1.836, 2.361, 11.119], [8.789, 9.561, 12.141], [9.815, 13.441, 13.972], [11.67, 9.876, 6.166], [6.172, 0.072, 12.277], [11.213, 12.002, 9.659], [11.064, 5.939, 11.65], [11.58, 2.694, 7.038], [3.6, 2.802, 14.459], [5.396, 6.91, 13.918], [11.078, 11.358, 2.327], [2.693, 9.608, 12.077], [7.525, 9.122, 8.694], [5.485, 10.766, 14.071], [14.425, 4.177, 14.682], [0.083, 0.456, 13.495], [8.953, 6.754, 5.74], [4.349, 5.896, 6.877], [0.009, 8.29, 4.011], [0.421, 4.172, 7.701], [7.404, 10.851, 4.871], [3.515, 14.087, 1.235], [7.503, 13.722, 8.122], [12.387, 0.224, 3.38], [13.009, 9.551, 13.203], [3.332, 13.407, 5.723], [7.263, 9.867, 1.263], [14.685, 6.45, 11.101], [12.239, 7.331, 2.884], [9.671, 1.152, 10.375], [8.015, 3.501, 13.089]]}}, "run_times": ["melt and quench on a learned NEP in LAMMPS, and an anneal on PET-MAD-S 1.6, 6 runs (98 to 102 atoms): 696 to 871 s each on 4 vCPUs (Intel Xeon).", "r²SCAN+rVV10 relaxation in VASP, 6 runs (98 to 102 atoms): 811 to 1,657 s each on 16 vCPUs (AMD EPYC, Intel Xeon).", "r²SCAN response to a field in VASP, 3 runs (98 to 102 atoms): 1,653 to 4,015 s each on 16 vCPUs (AMD EPYC, Intel Xeon).", "r²SCAN+rVV10 force constants in VASP, 3 runs (98 to 102 atoms): 369 to 1,013 s each on 16 vCPUs (AMD EPYC, Intel Xeon).", "r²SCAN+rVV10 elastic constants in VASP, 6 runs (98 to 102 atoms): 819 to 1,626 s each on 16 vCPUs (AMD EPYC, Intel Xeon).", "HSE06 levels in VASP, 4 runs (98 to 102 atoms): 154 to 227 s each on 16 vCPUs (AMD EPYC, Intel Xeon).", "r²SCAN optical spectrum in VASP, 4 runs (98 to 102 atoms): 540 to 665 s each on 16 vCPUs (AMD EPYC, Intel Xeon).", "r²SCAN response to a field in VASP, with no result: 74 s on 16 vCPUs (AMD EPYC)."]}